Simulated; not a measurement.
{"material": "amorphous Si₇₉Al₂₁ oxynitride with 32% N", "nominal_atomic_percent": {"Al": 7.97, "N": 19.85, "O": 42.18, "Si": 30.0}, "how_its_cells_were_made": "The learned potential PET-MAD-S 1.6 cooled 6 melts of about 100 atoms (starting temperature 4000 to 4300 K) at 87 to 95 K/ps, with its pressure corrected to DFT's, to 45% of their starting temperature, and then to 300 K in a few ps. VASP, in r²SCAN+rVV10 without spin, then relaxed each glass's atoms and volume at 0 K. Springs kept the hot anions from pairing. So fast a quench leaves more disorder than a real glass has, and the composition may really crystallise or unmix.", "cell": "Number 2 of 6. One cell's values scatter about the glass's.", "atoms_in_the_cell": {"Al": 8, "N": 20, "O": 42, "Si": 30}, "structure": {"method": "A learned potential's quench, last relaxed in r²SCAN+rVV10 by our DFT code.", "cubic_cell_side_angstrom": 10.53, "positions_angstrom": {"Al": [[10.0, 0.77, 10.15], [10.34, 1.58, 7.21], [1.81, 3.44, 8.29], [5.14, 8.89, 0.65], [8.84, 0.28, 4.35], [7.87, 6.21, 9.94], [1.67, 6.42, 2.1], [9.64, 2.69, 2.42]], "N": [[6.51, 9.09, 1.89], [2.24, 9.82, 6.73], [2.87, 0.55, 2.63], [5.89, 6.61, 3.47], [0.79, 2.21, 2.87], [10.15, 5.69, 6.22], [6.28, 5.14, 10.0], [5.59, 1.3, 3.06], [0.02, 7.09, 2.53], [3.39, 8.89, 1.0], [7.77, 7.98, 9.21], [8.47, 6.1, 3.98], [7.04, 10.46, 7.91], [6.57, 4.64, 5.48], [0.13, 3.52, 7.31], [6.3, 2.5, 8.85], [0.98, 3.91, 10.04], [9.43, 6.15, 8.86], [9.63, 4.48, 1.82], [3.85, 6.92, 9.48]], "O": [[4.38, 0.89, 7.73], [9.74, 0.85, 5.75], [3.21, 6.66, 2.86], [0.47, 0.44, 8.53], [3.42, 2.91, 9.06], [9.83, 9.88, 3.22], [5.47, 7.08, 0.86], [7.94, 6.61, 1.43], [8.97, 1.73, 8.44], [3.79, 0.95, 5.18], [1.66, 6.82, 0.43], [3.37, 2.97, 3.6], [5.67, 9.68, 9.69], [2.44, 4.96, 7.84], [3.78, 4.74, 0.47], [6.76, 2.63, 0.92], [7.28, 2.11, 6.35], [2.64, 2.39, 0.95], [4.85, 5.84, 7.31], [8.49, 4.1, 9.99], [8.52, 10.38, 10.29], [0.83, 0.35, 0.7], [8.15, 4.28, 7.45], [9.66, 2.25, 0.63], [1.87, 4.58, 2.09], [4.09, 5.24, 4.91], [9.14, 3.53, 5.05], [10.29, 8.62, 7.85], [7.22, 10.08, 4.36], [2.56, 7.34, 7.19], [6.77, 4.02, 2.99], [3.88, 7.82, 5.1], [4.65, 3.27, 6.75], [4.55, 9.45, 3.45], [8.24, 1.81, 3.07], [4.73, 8.94, 7.21], [1.25, 4.2, 4.63], [1.96, 1.96, 7.02], [1.79, 8.8, 3.31], [10.28, 8.06, 4.94], [8.33, 7.46, 6.57], [1.96, 8.92, 9.28]], "Si": [[6.77, 2.45, 2.54], [6.92, 5.32, 3.98], [3.11, 9.43, 2.59], [7.46, 1.58, 7.89], [3.39, 6.2, 7.98], [2.96, 0.82, 6.54], [9.95, 3.84, 0.24], [6.58, 7.4, 2.09], [1.84, 3.44, 3.33], [7.8, 3.61, 6.03], [2.36, 3.92, 0.55], [9.02, 7.62, 8.07], [4.71, 2.57, 8.22], [6.07, 10.1, 3.24], [1.67, 1.28, 1.69], [5.01, 4.74, 6.14], [3.93, 1.44, 3.59], [0.04, 4.17, 5.68], [9.28, 6.87, 5.37], [0.16, 8.55, 3.44], [4.81, 5.85, 10.42], [9.26, 6.03, 2.44], [4.23, 6.62, 4.06], [7.49, 9.6, 9.39], [5.4, 10.09, 8.05], [2.64, 7.9, 10.34], [9.63, 4.95, 7.71], [1.1, 9.5, 8.07], [3.34, 8.49, 6.43], [6.9, 3.56, 10.11]]}}, "density": {"method": "The volume that VASP's r²SCAN+rVV10 gave after the learned potential's quench.", "known_error": "It was 4% from the measured density (root mean square) in 45 oxide glasses and dense films.", "g_per_cm3": 2.86}, "thermal_conductivity": {"method": "Calculated by the harmonic theory of Allen and Feldman, in r²SCAN+rVV10 without spin, by our plane-wave PAW DFT code. That relaxed the cell's atoms again at its volume, to 0.003 eV/Å, and found its force constants by perturbation theory, at 500 eV and Γ. They were interpolated to 4×4×4 wavevectors, with the long-ranged forces of the Born charges. A mode's diffusivity sums its couplings to the others by the heat flux, and we gave that sum's delta function a Gaussian's standard deviation of 1.6 meV, which is four spacings of the lower half of the modes. The modes have Bose–Einstein statistics, and the structure is frozen at every temperature. Anharmonicity, the long free paths of sound waves, any electrons' heat and a film's interfaces are left out.", "known_error": "It usually reads low, and it failed its check on films. For about 55 bulk oxide glasses at room temperature, it gave a median 0.8 of the measured value, and 0.65 to 1.1 for eight in ten. About a quarter of those were measured as diffusivities, which we multiplied by our own heat capacities. For 19 oxide and nitride films the median was 0.8 too, but that range was 0.5 to 1.6, and it predicted the changes between one laboratory's films no better than assuming none. In–Zn and In–Ga–Zn oxides read 0.45 to 0.75, and no oxide of Hf or Zr could be checked. Other temperatures are nearly unchecked, and the cold values can be much lower still, as Si₃N₄'s was at 100 K.", "cautions": ["Some of these results are doubtful; see the notes after them."], "at_300_k_w_per_m_k": 1.17, "along_x_y_and_z_at_300_k_w_per_m_k": [1.26, 1.18, 1.08], "by_temperature_w_per_m_k": {"100 K": 0.474, "150 K": 0.729, "200 K": 0.92, "250 K": 1.06, "300 K": 1.17, "400 K": 1.32, "500 K": 1.41, "600 K": 1.47}, "notes_on_the_results": {"cautions": ["In this cell, halving or doubling the Gaussian changes the value at 100 K by 10%."]}}, "dielectric_response": {"method": "Perturbation theory in r²SCAN+rVV10 by our DFT code, on a shifted 2×2×2 mesh, with the ions' part from the harmonic modes at Γ. One soft mode can dominate that part in a cell.", "known_error": "These weren't themselves checked against measurements. In 356 oxide cells both constants were a median 2% above those of a method in VASP, whose static constant erred by about 25% against measured oxides. That one was 1.6 to 1.8 times too high for five of nine films with much La or Zr, and only 0.4 to 0.6 of the four highest measured constants, those of Nb₂O₅, SrTa₂O₆, LaLuO₃ and a bismuth borate.", "electronic_dielectric_constant": 2.97, "static_dielectric_constant": 6.75, "mean_born_charges_e": {"Al": 2.86, "N": -2.14, "O": -1.85, "Si": 3.25}}, "run_times": ["r²SCAN+rVV10 relaxation, perturbation theory with a field and Allen–Feldman sums in our DFT code (100 atoms): 401 s on 16 vCPUs (AMD EPYC)."]}